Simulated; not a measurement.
{"series": "Core levels after adsorption of the compounds MF3 on hydroxylated monoclinic HfO₂(-111), with 2.3 terminal OH and 2.3 bridging OH per nm²", "what_changes": "the central atom M", "about": "These values are gathered from the members' own records, and the series may have further members that aren't given here. A pair of members is compared in the methods that have both. The methods disagree on it if two put it in opposite orders, each by more than any stated margin, and it's otherwise too close to tell if one is within that margin. Signs are counted likewise. A percentage is null where the mean size is within the margin. Agreement between methods doesn't show that they're right.", "quantities": [{"quantity": "shift of the named atom's line from the free molecule's, in eV", "methods_and_checks": ["Plane-wave PAW DFT in VASP 6.6.1, as the difference of total energies with and without a core hole, corrected on a surface for the hole's periodic images. Each functional takes the same structure, which r²SCAN+rVV10 in our DFT code relaxed, mostly from a learned potential's proposal. Each element's binding energies are tied to one measured line, so the functionals' agreement on their size shows little, and it's their changes between members that test them. The runs have a frozen core, and on our test molecules r²SCAN's 2p shifts of Al, Si, P and S were on average 6 to 7% larger than all-electron PySCF's, by up to 0.6 eV, and some metals' were off by as large a share or more. A small shift whose initial- and final-state parts nearly cancel can be off by a larger one. A member with unlike atoms of an element gives the sort that its note names. Unless the quantity names an element, that atom can be of another element from one member to the next, as the one that binds comes first. Outside metals each face has its own zero, its vacuum level, so a change of binding energy between faces includes that of their potentials, and spectra wouldn't show it as it stands. Members can differ in their site and coverage, and their own records have the known errors."], "members": [{"member": "BF3", "note": "1s of B in BF3, bonded to 3 F, and to O of the surface; counted from free BF3's B bonded to 3 F; its sort is unchecked against measurements", "r²SCAN": -3.38, "HSE06": -3.42, "PBEsol": -3.35}, {"member": "NF3", "note": "1s of N in NF3, bonded to 3 F, and to Hf of the surface; counted from free NF3's N bonded to 3 F; its own record has a doubt; its sort is unchecked against measurements. Its energy was slow to settle, probably as electrons drifted into a level that the hole pulls down, so every functional's value may include some or all of that transfer.", "r²SCAN": -1.71, "HSE06": -1.3, "PBEsol": -1.89}], "agreement": {"margin": 0.1, "all methods": {"on_each_member's_sign": {"agree": 2, "disagree": 0}, "on_each_pair's_order": {"agree": 1, "disagree": 0}}, "HSE06 against r²SCAN": {"on_each_member's_sign": {"agree": 2, "disagree": 0}, "on_each_pair's_order": {"agree": 1, "disagree": 0}, "mean_difference": 0.185, "mean_absolute_difference_as_percent_of_the_mean_size": 8.8, "mean_absolute_difference_in_changes_between_members_as_percent_of_their_mean_size": 26.9}, "PBEsol against r²SCAN": {"on_each_member's_sign": {"agree": 2, "disagree": 0}, "on_each_pair's_order": {"agree": 1, "disagree": 0}, "mean_difference": -0.075, "mean_absolute_difference_as_percent_of_the_mean_size": 4.1, "mean_absolute_difference_in_changes_between_members_as_percent_of_their_mean_size": 12.6}}}, {"quantity": "F 1s binding energy from the clean face's vacuum level, in eV", "methods_and_checks": ["Plane-wave PAW DFT in VASP 6.6.1, as the difference of total energies with and without a core hole, corrected on a surface for the hole's periodic images. Each functional takes the same structure, which r²SCAN+rVV10 in our DFT code relaxed, mostly from a learned potential's proposal. Each element's binding energies are tied to one measured line, so the functionals' agreement on their size shows little, and it's their changes between members that test them. The runs have a frozen core, and on our test molecules r²SCAN's 2p shifts of Al, Si, P and S were on average 6 to 7% larger than all-electron PySCF's, by up to 0.6 eV, and some metals' were off by as large a share or more. A small shift whose initial- and final-state parts nearly cancel can be off by a larger one. A member with unlike atoms of an element gives the sort that its note names. Unless the quantity names an element, that atom can be of another element from one member to the next, as the one that binds comes first. Outside metals each face has its own zero, its vacuum level, so a change of binding energy between faces includes that of their potentials, and spectra wouldn't show it as it stands. Members can differ in their site and coverage, and their own records have the known errors."], "members": [{"member": "BF3", "note": "1s of F in BF3, bonded to B, and to Hf of the surface; its sort is unchecked against measurements", "r²SCAN": 691.61, "HSE06": 691.57, "PBEsol": 691.55}, {"member": "NF3", "note": "1s of F in NF3, bonded to N; its own record has a doubt; its sort is unchecked against measurements. Its energy was slow to settle, probably as electrons drifted into a level that the hole pulls down, so every functional's value may include some or all of that transfer.", "r²SCAN": 693.54, "HSE06": 693.79, "PBEsol": 693.49}, {"member": "ClF3", "note": "1s of F in ClF3, bonded to Hf of the surface; its own record has a doubt; its sort is unchecked against measurements. Its energy was slow to settle, probably as electrons drifted into a level that the hole pulls down, so every functional's value may include some or all of that transfer.", "r²SCAN": 689.45, "HSE06": 689.37, "PBEsol": 689.5}], "agreement": {"margin": 0.1, "all methods": {"on_each_member's_sign": {"agree": 3, "disagree": 0}, "on_each_pair's_order": {"agree": 3, "disagree": 0}}, "HSE06 against r²SCAN": {"on_each_member's_sign": {"agree": 3, "disagree": 0}, "on_each_pair's_order": {"agree": 3, "disagree": 0}, "mean_difference": 0.0433, "mean_absolute_difference_as_percent_of_the_mean_size": 0.0, "mean_absolute_difference_in_changes_between_members_as_percent_of_their_mean_size": 8.1}, "PBEsol against r²SCAN": {"on_each_member's_sign": {"agree": 3, "disagree": 0}, "on_each_pair's_order": {"agree": 3, "disagree": 0}, "mean_difference": -0.02, "mean_absolute_difference_as_percent_of_the_mean_size": 0.0, "mean_absolute_difference_in_changes_between_members_as_percent_of_their_mean_size": 2.7}}}, {"quantity": "shift from the substrate's own line, of a surface atom that the species has changed, in eV", "methods_and_checks": ["Plane-wave PAW DFT in VASP 6.6.1, as the difference of total energies with and without a core hole, corrected on a surface for the hole's periodic images. Each functional takes the same structure, which r²SCAN+rVV10 in our DFT code relaxed, mostly from a learned potential's proposal. Each element's binding energies are tied to one measured line, so the functionals' agreement on their size shows little, and it's their changes between members that test them. The runs have a frozen core, and on our test molecules r²SCAN's 2p shifts of Al, Si, P and S were on average 6 to 7% larger than all-electron PySCF's, by up to 0.6 eV, and some metals' were off by as large a share or more. A small shift whose initial- and final-state parts nearly cancel can be off by a larger one. A member with unlike atoms of an element gives the sort that its note names. Unless the quantity names an element, that atom can be of another element from one member to the next, as the one that binds comes first. Outside metals each face has its own zero, its vacuum level, so a change of binding energy between faces includes that of their potentials, and spectra wouldn't show it as it stands. Members can differ in their site and coverage, and their own records have the known errors."], "members": [{"member": "BF3", "note": "4f7/2 of surface Hf bonded to 6 O, and to F of the species; its sort is unchecked against measurements", "r²SCAN": 0.41, "HSE06": 0.46, "PBEsol": 0.38}, {"member": "NF3", "note": "4f7/2 of surface Hf bonded to 6 O, and to N of the species; its sort is unchecked against measurements", "r²SCAN": 0.19, "HSE06": 0.21, "PBEsol": 0.18}, {"member": "ClF3", "note": "4f7/2 of surface Hf bonded to 6 O, and to F of the species; its own record has a doubt; its sort is unchecked against measurements", "r²SCAN": 0.24, "HSE06": 0.24, "PBEsol": 0.23}], "agreement": {"margin": 0.1, "all methods": {"on_each_member's_sign": {"agree": 3, "disagree": 0}, "on_each_pair's_order": {"agree": 2, "disagree": 0, "too_close_to_tell": 1}}, "HSE06 against r²SCAN": {"on_each_member's_sign": {"agree": 3, "disagree": 0}, "on_each_pair's_order": {"agree": 2, "disagree": 0, "too_close_to_tell": 1}, "mean_difference": 0.0233, "mean_absolute_difference_as_percent_of_the_mean_size": 8.3, "mean_absolute_difference_in_changes_between_members_as_percent_of_their_mean_size": 22.7}, "PBEsol against r²SCAN": {"on_each_member's_sign": {"agree": 3, "disagree": 0}, "on_each_pair's_order": {"agree": 2, "disagree": 0, "too_close_to_tell": 1}, "mean_difference": -0.0167, "mean_absolute_difference_as_percent_of_the_mean_size": 6.0, "mean_absolute_difference_in_changes_between_members_as_percent_of_their_mean_size": 9.1}}}]}